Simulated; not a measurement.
{"formula": "Tl5AsSe", "space_group": "P2_1/m", "property": "orbital make-up of the electronic states", "method": {"name": "r²SCAN+rVV10, with Löwdin's projections of the states", "program": "our DFT code", "known_error": "In our tests on 61 crystals, our DFT code and VASP agreed within 0.05 eV on a centre and 1 point on a share nine times in ten, but another choice of orbitals often changes a share by 10 to 60% of itself, and typically moves a centre by 0.1 eV, or by 0.3 for an early metal's d and 0.7 for a metal's p."}, "notes": ["Our DFT code projects the states on free atoms' orbitals, made orthogonal by Löwdin's method, and our own script averages over energy, so counts and shares are approximate.", "A shell's centre is the mean energy of the middle 80% of its filled states, over all its element's atoms, and its marks are the means around their 10% and 90% points. Its count includes its share of the bonds, so a formally empty shell has one too.", "Energies are from the Fermi level, and states are counted down to −17 eV. A shell may have gaps between its marks, so its centre is a mean and needn't be a level. Weight in a distant band can pull a mark far out, and the centre too.", "Densities of states are of both spins, and are converged to about 5%, except beside narrow peaks and in dips. Those at the Fermi level are averaged over about 0.1 eV, so beside a steep edge they take in its tail.", "The rest of the states lies in shells that aren't named, such as most elements' outer s, or in no orbital, as between the atoms.", "These states are calculated without spin–orbit coupling, which would split Se 4p and Tl 6p."], "values": {"filled_shells": {"Tl 6s": {"electrons_per_atom": 1.7, "centre_eV": -5.56, "lower_mark_eV": -7.9, "upper_mark_eV": -1.7}, "Tl 6p": {"electrons_per_atom": 1.2, "centre_eV": null, "lower_mark_eV": null, "upper_mark_eV": -1.0}, "As 4s": {"electrons_per_atom": 1.6, "centre_eV": -10.28, "lower_mark_eV": -12.5, "upper_mark_eV": -5.6}, "As 4p": {"electrons_per_atom": 3.6, "centre_eV": -2.45, "lower_mark_eV": -6.9, "upper_mark_eV": -0.7}, "Se 4p": {"electrons_per_atom": 4.5, "centre_eV": -2.7, "lower_mark_eV": -6.2, "upper_mark_eV": -1.3}}, "states_at_the_fermi_level_per_eV_per_atom": 0.18, "mean_states_per_eV_per_atom_in_ranges_from_the_fermi_level": {"−1.5 to 0 eV": 0.41, "−0.3 to 0 eV": 0.14, "0 to 0.3 eV": 0.24, "0 to 1.5 eV": 0.37}, "shares_at_the_fermi_level_percent": {"Tl 6p": 56, "As 4p": 20, "Tl 6s": 11, "Se 4p": 7, "As 4s": 3, "the rest": 3}, "states_at_the_fermi_level_per_eV_per_atom_of_its_element": {"Tl 6s": 0.027, "Tl 6p": 0.14, "As 4s": 0.035, "As 4p": 0.25, "Se 4p": 0.086}}, "structure": {"cell": {"a": 7.923, "b": 4.279, "c": 12.578, "beta": 88.86}, "sites": [["Tl", "2e", 0.0527, 0.25, 0.1712], ["Tl", "2e", 0.3196, 0.25, 0.8014], ["Tl", "2e", 0.3767, 0.25, 0.3871], ["Tl", "2e", 0.7097, 0.25, 0.9777], ["Tl", "2e", 0.8283, 0.25, 0.4104], ["As", "2e", 0.4375, 0.25, 0.1529], ["Se", "2e", 0.8983, 0.25, 0.6427]], "relaxed_in": "r²SCAN+rVV10", "starting_structure": "a calculated one from the Alexandria database"}, "ground_state": {"method": "r²SCAN+rVV10", "program": "our DFT code", "energy_above_hull_meV_per_atom": 29, "magnetic_order": "none"}, "notes_on_the_results": {"notes": ["Part of Tl 6p lies far down, among the s bands, which pull its lower mark down to −11.1 eV, and can pull its centre too, which comes out at −3.97 eV, so neither is given as a value.", "Within 1.5 eV of the Fermi level the density of states, per eV and atom and averaged over about 0.1 eV, is highest (0.76) at the lower end of that range. Within 1.5 eV of the Fermi level it is lowest (0.13) at −0.20 eV."]}, "run_times": {"this_property": ["Our DFT code, r²SCAN+rVV10 single point with density of states (14 atoms, 120 k-points, 810-point k-mesh for the density of states): 45 s on 16 vCPUs (AMD EPYC)."]}}